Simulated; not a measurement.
{"formula": "KFeS2", "space_group": "C2/c", "property": "magnetic ordering temperature, exchange couplings and magnons", "method": {"name": "r²SCAN linear response, with a classical Monte Carlo", "program": "The DFT code and UppASD 6.0.2", "known_error": "On insulators it came within a fifth of the measured ordering temperature for 10 of 16 in our first test, but within a quarter for only 3 of 11 in a second, where it gave 0.5 to 5 times the measured one."}, "notes": ["The spins are turned slightly, with all the electrons free to relax, and the energy is mapped on E = −Σ J e·e over pairs of unit vectors, so a positive J favours parallel spins.", "The magnons are from linear spin-wave theory without anisotropy.", "The response is on a k-mesh of 105 points, with 92 empty bands and a smearing of 0.05 eV.", "The Curie–Weiss temperature is much rougher than an ordering temperature, and can have the wrong sign where couplings compete.", "A coupling's neighbours are the number of such pairs that an atom of its first site has, on average.", "With the same couplings, quantum spins S would have mean-field and Curie–Weiss temperatures (S + 1)/S times as large as these classical ones.", "For Cr, Mn, Fe and Ni, r²SCAN's couplings are about 1.1 to 1.7 times too strong (judging by Alaei et al., arXiv:2504.15764). Classical spins order too low, which partly hides that in the temperature.", "The remaining notes are on the crystal's structure and ground state.", "r²SCAN can choose the wrong magnetic order, or give one to a crystal that really has none."], "caution": "Some of these results are doubtful; see the notes after them.", "values": {"neel_temperature_K": 313, "mean_field_temperature_K": 2000, "curie_weiss_temperature_K": -2310, "model_keeps_the_order": true, "magnon_bandwidth_meV": 237, "fastest_magnon_speed_km_per_s": 98, "slowest_magnon_speed_km_per_s": 9.8, "mean_spins_with_what_they_induce_μB": {"Fe": 4.1}, "chief_couplings": [{"pair": "Fe–Fe", "distance_Å": 2.71, "neighbours": 2, "spins": "opposed", "J_meV": -269.8}, {"pair": "Fe–Fe", "distance_Å": 5.42, "neighbours": 2, "spins": "parallel", "J_meV": -17.6}, {"pair": "Fe–Fe", "distance_Å": 6.51, "neighbours": 2, "spins": "opposed", "J_meV": -4.8}, {"pair": "Fe–Fe", "distance_Å": 7.78, "neighbours": 2, "spins": "opposed", "J_meV": -2.7}]}, "measured": ["The measured magnetic order is antiferromagnetic, with antiparallel neighbours along the iron chains, by neutron diffraction (quoted by Kiiamov et al., Molecules, 2022).", "The measured Néel temperature is 250 K, by neutron diffraction and heat capacity (quoted by Kiiamov et al., Molecules, 2022).", "A real order can be non-collinear, or repeat over a longer distance than any of the few arrangements that are calculated.", "Measured: Néel temperature 250 K (single crystal, neutron diffraction)."], "structure": {"cell": {"a": 7.086, "b": 11.338, "c": 5.42, "beta": 113.23}, "sites": [["K", "4e", 0, 0.1423, 0.25], ["Fe", "4e", 0, 0.5036, 0.25], ["S", "8f", 0.1949, 0.3911, 0.1067]], "relaxed_in": "r²SCAN", "starting_structure": "a measured one from the Crystallography Open Database"}, "ground_state": {"method": "r²SCAN", "program": "dft", "energy_above_hull_meV_per_atom": 0, "magnetic_order": "antiferromagnetic"}, "notes_on_the_results": {"notes": ["In this calculation it is an insulator.", "All of one atom's couplings add up to: Fe +517 meV. In such a sum each counts as positive where it favours this order. The model fades them out between 7 and 14 Å, and each sum is of the faded ones, though the chief couplings are given whole. In the model, parallel spins lie 557 meV per spin above this order, with the structure held.", "In the model this order is stable against every small turn, so no spiral, canting or other order lies lower.", "In one direction its order has next to no stiffness, since its layers or chains are hardly coupled or since couplings cancel, and a lone layer or chain of such spins never quite orders. So the Monte Carlo's figure is only an estimate: the temperature at which the order spreads across the finite sample that was simulated, or across one of its layers. Whether and where the real crystal orders would depend on its anisotropy and on quantum fluctuations, which are left out.", "The remaining notes are on the crystal's structure and ground state.", "Without a U, the gap in r²SCAN of a compound with moments on an open d shell can be several times too narrow."]}, "run_times": {"this_property": ["r²SCAN single point (8 atoms, 80 k-points, spin-polarised, light settings): 22 s on 4 vCPUs (AMD EPYC).", "r²SCAN single point with exchange couplings (8 atoms, 105 k-points, spin-polarised): 1.7 min on 16 vCPUs (AMD EPYC).", "UppASD, classical Heisenberg Monte Carlo temperature scan with the model's ground state and spin waves (2 spins and 122 couplings per cell, supercells of some thousands of spins): 21 s on 16 vCPUs (AMD EPYC).", "Together these used 34 vCPU-minutes."]}}